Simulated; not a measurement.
{"formula": "Cs3MnO4", "space_group": "Imm2", "property": "band gap", "method": {"name": "HSE06, without phonons or spin–orbit coupling", "program": "dft", "known_error": "In our tests on 44 magnetic insulators of 3d metals, HSE06 missed the measured gap, mostly an edge of absorption, by 0.7 eV on average, and was usually too wide."}, "notes": ["The least direct gap is taken within one spin.", "HSE06's band edges were sought on its k-mesh, at points where the ground state's bands lie at or near their edges, and where its own levels pointed to a narrower gap. So a place that symmetry doesn't fix is usually taken from those bands, and is only rough.", "Excitations within a partly filled d shell can absorb light far below this gap.", "Coordinates of k are in the reciprocal axes of the conventional cell.", "The remaining notes are on the crystal's structure and ground state.", "r²SCAN+U can choose the wrong magnetic order, or give one to a crystal that really has none."], "caution": "The crystal's structure or ground state is in some doubt; see the notes after the results.", "structure": {"cell": {"a": 6.317, "b": 8.826, "c": 6.728}, "sites": [["Cs", "2a", 0, 0, 0], ["Cs", "4d", 0, 0.2401, 0.5094], ["Mn", "2b", 0, 0.5, 0.9607], ["O", "4c", 0.2829, 0, 0.3119], ["O", "4d", 0, 0.3404, 0.1009]], "relaxed_in": "r²SCAN+U (U = 1.7 eV on Mn)", "starting_structure": "a calculated one, made by putting other elements into a structure from the Materials Project or the Crystallography Open Database and relaxing it with the learned potential PET-OMat"}, "values": {"band_gap_eV": 3.77, "gap_type": "indirect, but nearly direct", "valence_top_at": "zone-boundary point k = (0.5, 0.5, 0)", "conduction_bottom_at": "near k = (0, 0.75, 0)", "least_direct_gap_eV": 3.79, "least_direct_gap_at": "zone-boundary point k = (0.5, 0.5, 0)", "sizes_of_the_largest_moments_within_atomic_spheres_μB": {"Mn": 1.58}}, "ground_state": {"method": "r²SCAN+U", "program": "dft", "energy_above_hull_meV_per_atom": 32, "band_gap_eV": 2.36, "magnetic_order": "ferromagnetic", "kind_of_order_is_decided_in_this_method": false}, "notes_on_the_results": {"notes": ["Both edges belong to the majority spin.", "The remaining notes are on the crystal's structure and ground state.", "The crystal lies 32 meV per atom above another structure of this formula, one built by analogy with a form of Cs₃NbO₄, in space group Pnma.", "The magnetic order is undecided, since the lowest states are too close to rank with confidence.", "The gap depends on the order: in r²SCAN+U and on the same k-points, another state, with opposed spins and no net moment, has a gap that is 0.09 eV wider."]}, "run_times": {"this_property": ["HSE06 single point with band energies (8 atoms, 45 k-points, bands at 6 k-points, spin-polarised): 44 s on 16 vCPUs (AMD EPYC)."]}}